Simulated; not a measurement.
{"formula": "MgNiO2", "space_group": "P4/mmm", "property": "band gap", "method": {"name": "HSE06, without phonons or spin–orbit coupling", "program": "dft", "known_error": "In our tests on 44 magnetic insulators of 3d metals, HSE06 missed the measured gap, mostly an edge of absorption, by 0.7 eV on average, and was usually too wide."}, "notes": ["Whether the gap is direct is judged in the zone of the magnetic cell, which is twice as large as the crystal's primitive cell and folds its bands.", "Excitations within a partly filled d shell can absorb light far below this gap.", "The remaining notes are on the crystal's structure and ground state.", "r²SCAN+U can choose the wrong magnetic order, or give one to a crystal that really has none."], "values": {"band_gap_eV": 4.73, "gap_type": "indirect", "least_direct_gap_eV": 5.03, "sizes_of_the_largest_moments_within_atomic_spheres_μB": {"Ni": 1.67}}, "structure": {"cell": {"a": 2.963, "c": 4.182}, "sites": [["Mg", "1a", 0, 0, 0], ["Ni", "1d", 0.5, 0.5, 0.5], ["O", "1b", 0, 0, 0.5], ["O", "1c", 0.5, 0.5, 0]], "relaxed_in": "r²SCAN+U (U = 2.4 eV on Ni)", "starting_structure": "a calculated one from the Open Quantum Materials Database"}, "ground_state": {"method": "r²SCAN+U", "program": "dft", "energy_above_hull_meV_per_atom": 0, "band_gap_eV": 3.58, "magnetic_order": "antiferromagnetic"}, "run_times": {"this_property": ["HSE06 single point with band energies (8 atoms, 105 k-points, bands at 6 k-points, spin-polarised): 67 s on 16 vCPUs (AMD EPYC)."]}}